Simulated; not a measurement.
{"formula": "KPd2O3", "space_group": "R-3m", "property": "orbital make-up of the electronic states", "method": {"name": "r²SCAN, with Löwdin's projections of the states", "program": "our DFT code", "known_error": "In our tests on 61 crystals, our DFT code and VASP agreed within 0.05 eV on a centre and 1 point on a share nine times in ten, but another choice of orbitals often changes a share by 10 to 60% of itself, and typically moves a centre by 0.1 eV, or by 0.3 for an early metal's d and 0.7 for a metal's p."}, "notes": ["Our DFT code projects the states on free atoms' orbitals, made orthogonal by Löwdin's method, and our own script averages over energy, so counts and shares are approximate.", "A shell's centre is the mean energy of the middle 80% of its filled states, over all its element's atoms, and its marks are the means around their 10% and 90% points. Its count includes its share of the bonds, so a formally empty shell has one too.", "What a shell has below the lowest energy that is counted, as in the 2s bands of N, O and F, is left out, so its count can be short.", "Energies are from the valence-band top, and states are counted down to −12 eV, or −17 for K 3p. A shell may have gaps between its marks, so its centre is a mean and needn't be a level. Weight in a distant band can pull a mark far out, and the centre too.", "The shares of the highest filled and the lowest empty state are means over any states that are degenerate with them. Those within 0.3 eV can differ, since a flatter band nearby can outweigh that state.", "The rest of the states lies in shells that aren't named, such as most elements' outer s, or in no orbital, as between the atoms. Most metals' empty p shells aren't projected on, so their neighbours' counts and shares take in part of that weight."], "caution": "The crystal's structure or ground state is in some doubt; see the notes after the results.", "structure": {"cell": {"a": 6.127, "c": 18.382}, "sites": [["K", "6c", 0, 0, 0.1706], ["Pd", "3a", 0, 0, 0], ["Pd", "9e", 0.5, 0, 0], ["O", "18h", 0.1668, 0.8332, 0.7213]], "relaxed_in": "r²SCAN", "starting_structure": "a measured one from the Crystallography Open Database"}, "values": {"filled_shells": {"K 3p": {"electrons_per_atom": 6.0, "centre_eV": -13.77, "lower_mark_eV": -14.0, "upper_mark_eV": -13.6}, "Pd 4d": {"electrons_per_atom": 8.4, "centre_eV": -3.12, "lower_mark_eV": -6.7, "upper_mark_eV": -1.0}, "O 2p": {"electrons_per_atom": 4.9, "centre_eV": -4.54, "lower_mark_eV": -6.8, "upper_mark_eV": -1.5}}, "shares_within_0.3_eV_of_the_valence_band_top_percent": {"Pd 4d": 72, "O 2p": 20, "the rest": 8}, "shares_within_0.3_eV_of_the_conduction_band_bottom_percent": {"Pd 4d": 46, "O 2p": 46, "the rest": 8}, "shares_of_the_highest_filled_state_percent": {"Pd 4d": 71, "O 2p": 21, "the rest": 8}, "shares_of_the_lowest_empty_state_percent": {"Pd 4d": 47, "O 2p": 43, "the rest": 10}}, "ground_state": {"method": "r²SCAN", "program": "our DFT code", "energy_above_hull_meV_per_atom": 0, "magnetic_order": "none"}, "notes_on_the_results": {"notes": ["The highest energy at which K 3p holds most of the states is −13.60 eV, and the next band begins 6.20 eV above that.", "The remaining notes are on the crystal's structure and ground state.", "In our tests on compounds of Rh, Ir, Pd, Pt or Au with oxygen or a halogen, so narrow a gap in r²SCAN was typically 45 to 65% narrower than HSE06's, which may itself be too wide."]}, "run_times": {"this_property": ["Our DFT code, r²SCAN single point with density of states (12 atoms, 6×6×6 k-mesh, 11×11×11 k-mesh for the density of states): 12 s on 16 vCPUs (AMD EPYC)."]}}